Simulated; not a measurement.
{"step": "CH3CHCH* → CH3CCH* + H*", "face": "RuAl(100)", "about": "Part of a network of reactions for the thermal atomic layer deposition of RuAl on itself. The slab was cut from the crystal at rev-vdW-DF2's lattice (a = 2.993 Å), and is 8.8 Å thick, with its lowest 57% of atoms held and Al outermost. In rev-vdW-DF2 it had the lowest surface energy of 8 endings of 5 low-index faces that aren't polar, each in its smallest cell, at chemical potentials midway between those of the film's equilibria with its two neighbouring solids. In rev-vdW-DF2's tests of this slab with Cl, CO and an adatom, a finer k-mesh than the energies' moved an energy of adsorption by up to 0.02 eV (0.9%), a wider cell (where the site was the same) by 0.02 eV (0.9%), and more held layers by 0.02 eV (1.2%), where the percentages are of those energies' mean size.", "method": "Plane-wave PAW DFT in our DFT code. rev-vdW-DF2 made the structures and vibrations, from starts that learned potentials proposed, and r²SCAN+rVV10, optB88-vdW and RPBE are single points on those structures. optB88-vdW is close kin to rev-vdW-DF2, so their agreement shows little, and RPBE has no dispersion, so it binds large fragments too weakly. A star marks what is adsorbed. Each fragment is alone in its cell on a clean face, where a film that grows is crowded and rough. Energies are electronic, with no zero-point energy unless they say so. The slab is Al48Ru36, with its lowest 48 atoms held, in a cell of 1.07 nm² by 27.5 Å, with a dipole correction. Its k-mesh is 2×2 shifted for structures and 3×3 for energies, which are extrapolated from a Gaussian smearing of 0.2 eV. Each energy had a search for lower electronic states. rev-vdW-DF2's also tested for a magnet, and the other methods have spin only where it found one. Wavenumbers are with the slab held still, so by the reduced mass the stretch of a bond to one of its atoms is too low, by up to about half where that atom is much the lighter. Reactants and products are each at their lowest found, and apart, from runs that aren't among those timed here. Atoms count as bonded within 1.22 times the sum of their covalent radii plus 0.1 Å, and hollows of different stacking aren't told apart.", "search": "The learned potential PET-MAD began 18 scans and 40 guesses with the bonds half made, and refined the lowest, which it also tried at 24 other places. Another learned potential climbed from 32 copies of the lowest tops. DFT tried 3 of the lowest paths, and a lower one may exist. Moves between sites and conformers are taken to be faster than the step. One calculator jumped between all these structures, which is the likely cause of any warning on its trajectory's energy.", "known_errors": ["Against 15 barriers of small molecules on Ru, Rh, Ir and NiAl, derived from measurements (three are those of functionals that match molecular beams, one of them RPBE), the mean absolute error was 0.41 eV (46% of the mean size) in rev-vdW-DF2, 0.50 (55%) in r²SCAN+rVV10, 0.35 (39%) in optB88-vdW and 0.16 (18%) in RPBE. On average rev-vdW-DF2 put the 7 from the gas 0.56 eV (77%) too low, the 5 splittings on the surface 0.29 eV (31%) too low and the 3 recombinations 0.28 eV (22%) too high. In rev-vdW-DF2, 29 differences between them of over 0.2 eV (0.87 on average) were 58% off, and 86% had the right sign. So rev-vdW-DF2 missed our pass mark (0.2 eV and 25%, with differences under 50% off and 85% right in sign). RPBE met it. Trends between faces are barely tested. No measured case had a halogen, a precursor or a large ligand, or was on Mo or a silicide.", "A random 162 steps were searched again on PET-MAD alone, about three times as hard and from another seed. In rev-vdW-DF2 its top was over 0.1 eV lower (about 14% of a typical barrier) in 24, and that much higher in 11. Only 10 of the lower ones were converged saddles that lead to the products, and those were at most 0.5 eV lower.", "As a test of the program alone, VASP made r²SCAN+rVV10 single points on the same structures for 1099 steps of smaller fragments without spin. Its barriers differed from our DFT code's by a mean 0.004 eV (0.6% of their mean size), and by at most 0.03."], "outcome": "The top is a saddle that was converged on DFT's forces, with a negative curvature along its mode. DFT relaxations from its two sides gave the structures before and after it. Those could stop at 0.05 eV/Å, so either may be a shelf and no true minimum.", "top_above_the_reactants_eV": {"rev-vdW-DF2": 1.06, "r²SCAN+rVV10": 1.11, "optB88-vdW": 1.12, "RPBE": 1.46, "range": "0.40 eV, 34% of their mean size (0.06 eV without RPBE)"}, "reaction_energy_eV": {"rev-vdW-DF2": 0.35, "r²SCAN+rVV10": 0.61, "optB88-vdW": 0.26, "RPBE": 0.44, "range": "0.35 eV, 84% of their mean size (0.35 eV without RPBE)", "signs": "agree"}, "rates": {"about": "By transition-state theory, at kT/h over the highest in free energy of the top and the two sides, with no tunnelling, diffusion or count of equivalent paths. Where two fragments meet, a constant is per site, and is to be multiplied by both coverages. The adsorbate's atoms vibrate harmonically on a rigid slab, with imaginary modes and those under 50 cm⁻¹ raised to that, which understates the entropy of what is loosely bound.", "°C": [200, 300, 400], "forward": {"rev-vdW-DF2_zero_point_change_to_the_top_eV": -0.17, "rev-vdW-DF2_prefactor_over_the_top_at_300_°C_per_s": "2.3e+11", "log10_rate_constant_per_s": {"rev-vdW-DF2": [1.9, 3.6, 4.8], "r²SCAN+rVV10": [1.3, 3.1, 4.3], "optB88-vdW": [1.2, 3.0, 4.3], "RPBE": [-2.3, 0.1, 1.8], "range": [4.2, 3.5, 3.0], "range_without_RPBE": [0.7, 0.6, 0.5]}}, "backward": {"rev-vdW-DF2_zero_point_change_to_the_top_eV": -0.04, "rev-vdW-DF2_prefactor_over_the_top_at_300_°C_per_s": "1.8e+12", "log10_rate_constant_per_s": {"rev-vdW-DF2": [5.1, 6.3, 7.2], "r²SCAN+rVV10": [7.2, 8.1, 8.7], "optB88-vdW": [3.4, 5.0, 6.1], "RPBE": [1.8, 3.6, 4.9], "range": [5.4, 4.5, 3.8], "range_without_RPBE": [3.8, 3.1, 2.6]}}}, "in_rev-vdW-DF2": {"apart": {"CH3CHCH*": "C to 1 Al", "CH3CCH*": "C to 1 Al (×2)", "H*": "H to 1 Al"}, "along_the_path": {"before": {"eV_against_the_top_on_the_structures_mesh": -0.69, "parting_C3–H4_Å": 1.13, "bonded": "C to 3 Al and 1 Ru; H to 1 Al; C to 1 Al"}, "top": {"eV_against_the_top_on_the_structures_mesh": 0.0, "parting_C3–H4_Å": 1.86, "bonded": "C to 2 Al and 1 Ru; C to 1 Al; H to 1 Al"}, "after": {"eV_against_the_top_on_the_structures_mesh": -0.31, "parting_C3–H4_Å": 2.94, "bonded": "C to 3 Al and 1 Ru; C to 1 Al; H to 1 Al"}}, "at_the_top": {"bonds_to_the_slab_Å": {"C1–Al(s)": [2.02, 2.27], "C1–Ru(s)": [2.41], "C3–Al(s)": [2.05], "H4–Al(s)": [1.66]}, "own_bonds_Å": {"C1–H2": 1.14, "C1–C3": 1.42, "C3–C5": 1.5, "C5–H6": 1.11, "C5–H7": 1.1, "C5–H8": 1.1}, "bader_charge_e": -2.15, "bader_charges_e": {"C1": -0.96, "H2": -0.1, "C3": -0.53, "H4": -0.6, "C5": 0.03, "H6": 0.01, "H7": 0.01, "H8": -0.01}, "work_function_eV": {"clean": 3.36, "with_it": 3.54}, "d_band_centre_of_the_bonded_atoms_when_clean_eV": -1.24, "largest_move_of_a_slab_atom_Å": 0.2, "wavenumbers_cm-1": "607i 123 139 218 245 273 384 450 530 659 764 942 970 1051 1191 1279 1335 1410 1427 1615 2539 2899 2951 2997", "structure_Å": "C1 0.00 0.00 1.14; H2 -0.91 -0.27 1.78; C3 0.97 0.80 1.80; H4 0.13 2.46 1.77; C5 1.06 0.86 3.29; H6 1.67 0.00 3.63; H7 1.57 1.77 3.64; H8 0.07 0.79 3.79; Ru(s) 0.12 0.51 -1.21; Al(s) -1.96 0.11 0.01; Al(s) 0.59 -1.60 0.06; Al(s) 2.22 1.00 0.19; Al(s) -0.23 2.66 0.16"}}, "doubts": ["Some of these results are doubtful; see the notes after them."], "notes_on_the_results": {"doubts": ["CH3CCH* had the program's warning on its electronic state: density in vacuum."]}, "run_times": ["a search for a fragment's poses with the learned potential PET-MAD (92 atoms): 576 s on 16 vCPUs (AMD EPYC).", "a search for a step's saddles with the learned potential PET-MAD (92 atoms): 1,351 s on 16 vCPUs (AMD EPYC).", "rev-vdW-DF2 search for a saddle and its ends in our DFT code, with the learned potential PET-MAD choosing the steps (92 atoms): 895 s on 16 vCPUs (AMD EPYC).", "rev-vdW-DF2 relaxation of a slab in our DFT code (84 atoms): 28 s on 16 vCPUs (AMD EPYC).", "rev-vdW-DF2 single point on a slab in our DFT code, with a search for lower electronic states, 3 runs (84 to 92 atoms): 16 to 312 s each on 16 vCPUs (AMD EPYC).", "r²SCAN+rVV10 single point on a slab in our DFT code, with a search for lower electronic states, 2 runs (84 to 92 atoms): 105 to 216 s each on 16 vCPUs (AMD EPYC).", "optB88-vdW single point on a slab in our DFT code, with a search for lower electronic states, 2 runs (84 to 92 atoms): 30 to 73 s each on 16 vCPUs (AMD EPYC).", "RPBE single point on a slab in our DFT code, with a search for lower electronic states, 2 runs (84 to 92 atoms): 25 to 64 s each on 16 vCPUs (AMD EPYC).", "searches for saddles and their ends with a learned potential, and not DFT (92 atoms): 12 s on one shared H100.", "rev-vdW-DF2 force constants of an adsorbate by finite differences in our DFT code, 2 runs (92 atoms): 355 to 529 s each on 16 vCPUs (AMD EPYC, Intel Xeon)."]}